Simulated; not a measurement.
{"material": "ScNiSi on ZnO(0001)", "family": "contacts to zinc oxide and gallium oxide", "design": {"semiconductor": "ZnO", "face": "(0001)", "contact": "ScNiSi"}, "name": "ScNiSi on ZnO(0001)", "semiconductor": "ZnO", "semiconductor_face": "(0001)", "contact": "ScNiSi", "contact_structure": "relaxed from COD 1523283", "contact_space_group": "Pnma", "spin": "none, so any magnetic order is left out", "terminating_element": null, "segregated_element": null, "method": "Periodic cells of alternating semiconductor and contact, each with two interfaces and its own orientation of the contact, which takes the strain. The learned potential PET-MAD chose each cell's endings and arrangement. Our DFT code then relaxed all but the semiconductor's middle in r²SCAN (PAW, 480 eV). A barrier joins r²SCAN's Fermi level to the bulk's HSE06 band edges through the electrostatic potential in that middle, with spin–orbit coupling in the valence edge. It is the named face's, and the interface energy is the mean of that face's and the opposite one's. The interface energy is against the bulk semiconductor and the strained contact, whose strain energy is the learned potential's, at the chemical potentials given, which are in the middle of any range that is left free, and against the pure element for any added atoms. That with no reservoir has each cell at the potentials that favour it least, of those that the two crystals allow. A relaxation has settled once its forces are under 0.12 eV/Å and the next step promises under 0.03 eV, or once they are under 0.35 eV/Å and two steps have gained under 0.03 eV.", "check_against_measurements": {"summary": "This method failed its comparison with measurements on such contacts. Against published electron barriers of 28 contacts on ZnO and β-Ga₂O₃, it was 0.57 eV off (root mean square), and 0.28 eV too low on average. The difference between two contacts was 0.75 eV off, which is worse than the 0.25 eV of predicting none, as it makes barriers vary with the metal far more than measured ones do. Compounds and interface energies are unchecked. That comparison came before the search was made to favour stoichiometric faces, and a rerun of most of its cases was still worse than predicting none. The calculated gaps of ZnO and β-Ga₂O₃ are only 2.50 and 4.19 eV, against a measured 3.35 (as quoted in Allen's thesis, University of Canterbury, 2008) and 4.88 (as quoted by Mock et al., Physical Review B 96, 245205, 2017), so hole barriers are probably too low. So these values are this method's, and aren't known to be a real contact's.", "properties": {}}, "notes": ["on this polar face the barrier is rough, as the potential's slope in the semiconductor's middle is followed in a straight line to the face", "every interface is clean and at 0 K; the search lets the outer 3 to 4 Å of each crystal mix, which for a reactive metal can take up most or all of the contact, as that may be only 11 Å thick", "the search is short and can miss the lowest arrangement, and the barriers have no image lowering or band bending", "the k-mesh is shifted to leave out the zone's centre, so states at a band's very edge aren't sampled; a negative barrier means that the Fermi level lies in the band, and its size is rough", "VASP supplied the band edges' small steps from the k-mesh to the true extrema, and the spin–orbit shift", "in choosing the cells, any more or less O than a stoichiometric face has was priced at whichever end of the semiconductor's range of chemical potentials favours it least", "the search could add or remove outer atoms, so the element that meets the contact needn't be the one that usually ends this face"], "caution": "Some of these results are doubtful; see the notes after them.", "electron_barrier_eV": -0.24, "hole_barrier_eV": 2.74, "hse06_band_gap_eV": 2.5, "interface_energy_J_per_m2": -2.8, "interface_energy_with_no_reservoir_J_per_m2": 0.43, "values_are": "means over the cells", "cells_without_a_result": 0, "barrier_standard_error_eV": 0.27, "barrier_standard_error_is": "from the 0.27 eV by which such a contact's cells usually scatter", "chemical_potentials_against_the_elements_eV": {"Zn": -1.64, "O": -1.64, "Sc": -0.92, "Ni": -0.92, "Si": -0.92}, "cells": [{"contact_face": "(001)", "contact_strains_percent": [1.0, -6.2], "area_angstrom2": 72.7, "formula": "Ni24O74Sc31Si24Zn64", "electron_barrier_eV": -0.24, "hole_barrier_eV": 2.74, "interface_energy_J_per_m2": -2.8, "rough_electron_barrier_at_the_opposite_face_eV": -0.25, "depth_of_the_deepest_atom_whose_bonding_differs_from_the_bulks_angstrom": 5.3, "k_mesh": [4, 2, 1], "largest_force_eV_per_angstrom": 0.104, "relaxation_settled": true, "thickest_mixed_layer_angstrom": 3.6, "contact_atoms": 79, "contact_atoms_over_3.6_angstrom_from_the_semiconductors": 43, "structure_from_the_learned_potential": {"lattice_angstrom": [[6.478, 0.0, 0.0], [0.0, 11.219, 0.0], [-1.014, -0.323, 38.89]], "species": ["Si", "Si", "Ni", "Ni", "Si", "Ni", "Ni", "Ni", "Si", "Si", "Si", "Ni", "Zn", "Sc", "Sc", "O", "O", "Sc", "Sc", "Sc", "O", "O", "O", "O", "O", "O", "O", "O", "Sc", "Zn", "Zn", "Zn", "Zn", "Zn", "Zn", "Zn", "O", "O", "O", "O", "O", "O", "O", "O", "Zn", "Zn", "Zn", "Zn", "Zn", "Zn", "Zn", "Zn", "O", "O", "O", "O", "O", "O", "O", "O", "Zn", "Zn", "Zn", "Zn", "Zn", "Zn", "Zn", "Zn", "O", "O", "O", "O", "O", "O", "O", "O", "Zn", "Zn", "Zn", "Zn", "Zn", "Zn", "Zn", "Zn", "O", "O", "O", "O", "O", "O", "O", "O", "Zn", "Zn", "Zn", "Zn", "Zn", "Zn", "Zn", "Zn", "O", "O", "O", "O", "O", "O", "O", "O", "Zn", "Zn", "Zn", "Zn", "Zn", "Zn", "Zn", "Zn", "O", "O", "O", "O", "O", "O", "O", "O", "Zn", "Zn", "Zn", "Zn", "Zn", "Zn", "Zn", "Zn", "Zn", "Zn", "Zn", "O", "O", "O", "Zn", "O", "Zn", "Zn", "O", "Zn", "Zn", "O", "O", "O", "Sc", "O", "O", "O", "Sc", "Sc", "Sc", "O", "O", "Sc", "Sc", "O", "O", "O", "Sc", "Si", "Si", "Ni", "Ni", "Ni", "Si", "Ni", "Si", "Ni", "Ni", "Si", "Si", "Sc", "Sc", "Sc", "Sc", "Sc", "Sc", "Si", "Si", "Si", "Ni", "Ni", "Ni", "Ni", "Ni", "Ni", "Si", "Si", "Si", "Sc", "Sc", "Sc", "Sc", "Sc", "Sc", "Si", "Si", "Si", "Ni", "Ni", "Ni", "Ni", "Ni", "Ni", "Si", "Si", "Si", "Sc", "Sc", "Sc", "Sc", "Sc", "Sc"], "cartesian_positions_angstrom": [[5.436, 7.7, -15.773], [5.538, 0.27, -15.258], [1.523, 3.908, -15.414], [1.33, 7.739, -15.4], [5.609, 4.126, -15.206], [1.585, 0.34, -15.148], [5.759, 9.412, -14.403], [6.317, 2.168, -14.425], [1.109, 5.804, -14.373], [2.027, 2.31, -13.917], [1.683, 9.517, -14.143], [5.281, 6.084, -14.138], [3.625, 7.856, -13.861], [3.678, 0.266, -12.878], [3.513, 4.627, -12.682], [1.622, 5.549, -12.757], [0.539, 9.446, -12.808], [0.421, 0.271, -12.591], [0.175, 7.432, -12.194], [0.167, 4.015, -12.39], [2.084, 0.393, -11.444], [4.846, 3.431, -11.468], [5.275, 0.468, -11.385], [5.283, 8.19, -10.802], [1.102, 3.08, -10.771], [1.605, 8.075, -10.737], [3.291, 5.542, -10.743], [6.478, 5.736, -10.699], [3.449, 7.498, -10.28], [2.484, 1.847, -10.224], [4.636, 10.097, -10.236], [2.291, 9.987, -10.218], [5.84, 2.038, -10.276], [1.615, 4.839, -9.975], [4.929, 4.756, -9.979], [0.156, 7.449, -9.588], [3.126, 1.871, -8.41], [3.32, 7.476, -8.227], [1.645, 10.279, -8.312], [6.337, 1.869, -8.372], [4.946, 10.287, -8.241], [1.618, 4.682, -8.054], [4.856, 4.649, -8.079], [0.057, 7.468, -7.749], [3.283, -0.007, -7.628], [0.059, 11.228, -7.61], [1.487, 2.758, -7.57], [1.742, 8.505, -7.44], [4.866, 8.504, -7.425], [3.242, 5.63, -7.448], [4.734, 2.732, -7.539], [6.465, 5.528, -7.333], [0.02, 0.015, -5.628], [3.252, 11.232, -5.651], [1.589, 2.776, -5.615], [6.471, 5.584, -5.414], [4.818, 2.775, -5.596], [3.236, 5.609, -5.515], [1.668, 8.446, -5.508], [4.86, 8.444, -5.493], [4.871, 10.332, -4.903], [1.635, 10.328, -4.9], [6.448, 1.857, -4.901], [4.835, 4.63, -4.874], [3.2, 1.848, -4.901], [1.632, 4.63, -4.88], [6.504, 7.499, -4.896], [3.261, 7.478, -4.864], [4.858, 10.284, -2.929], [1.619, 10.284, -2.929], [6.478, 1.87, -2.929], [4.858, 4.675, -2.929], [3.239, 1.87, -2.929], [1.619, 4.675, -2.929], [6.478, 7.48, -2.929], [3.239, 7.48, -2.929], [0.0, 0.0, -2.296], [3.239, 11.219, -2.296], [1.619, 2.805, -2.296], [6.478, 5.61, -2.296], [4.858, 2.805, -2.296], [3.239, 5.61, -2.296], [1.619, 8.415, -2.296], [4.858, 8.415, -2.296], [0.0, 0.0, -0.316], [3.239, 11.219, -0.316], [1.619, 2.805, -0.316], [6.478, 5.61, -0.316], [4.858, 2.805, -0.316], [3.239, 5.61, -0.316], [1.619, 8.415, -0.316], [4.858, 8.415, -0.316], [4.858, 10.284, 0.316], [1.619, 10.284, 0.316], [6.478, 1.87, 0.316], [4.858, 4.675, 0.316], [3.239, 1.87, 0.316], [1.619, 4.675, 0.316], [6.478, 7.48, 0.316], [3.239, 7.48, 0.316], [4.858, 10.284, 2.296], [1.619, 10.284, 2.296], [6.478, 1.87, 2.296], [4.858, 4.675, 2.296], [3.239, 1.87, 2.296], [1.619, 4.675, 2.296], [6.478, 7.48, 2.296], [3.239, 7.48, 2.296], [0.0, 0.0, 2.929], [3.239, 11.219, 2.929], [1.619, 2.805, 2.929], [6.478, 5.61, 2.929], [4.858, 2.805, 2.929], [3.239, 5.61, 2.929], [1.619, 8.415, 2.929], [4.858, 8.415, 2.929], [-0.031, 0.021, 5.01], [3.222, 11.198, 4.97], [1.63, 2.826, 4.939], [6.464, 5.626, 4.874], [4.852, 2.777, 4.972], [3.251, 5.613, 4.911], [1.617, 8.42, 4.909], [4.906, 8.4, 4.924], [4.837, 10.242, 5.539], [1.589, 10.273, 5.532], [6.498, 1.903, 5.589], [4.879, 4.656, 5.494], [3.219, 1.861, 5.606], [1.61, 4.742, 5.544], [6.508, 7.467, 5.72], [3.259, 7.499, 5.23], [0.756, 3.976, 7.648], [-0.426, 6.215, 7.764], [3.169, 10.961, 8.05], [4.677, 4.808, 7.532], [3.219, 1.652, 7.601], [4.773, 10.004, 7.62], [2.787, 5.485, 7.882], [0.145, 2.048, 7.72], [-0.152, 11.058, 8.08], [1.171, 8.121, 7.925], [1.485, 10.092, 7.584], [4.429, 3.024, 8.385], [4.535, 8.406, 8.746], [2.856, 7.295, 8.78], [6.152, 7.475, 9.305], [2.476, 3.775, 9.06], [1.66, 1.869, 9.123], [2.974, 0.365, 10.015], [0.016, 0.291, 9.988], [4.696, 2.907, 10.41], [1.494, 10.744, 11.166], [2.707, 7.24, 10.909], [4.773, 0.958, 10.92], [4.352, 8.653, 10.907], [1.306, 8.697, 11.164], [6.146, 7.395, 11.341], [2.807, 3.911, 11.087], [4.436, 5.669, 11.075], [1.16, 5.708, 11.148], [1.061, 2.786, 10.905], [6.114, 4.122, 11.507], [4.149, 9.205, 12.54], [4.123, 5.663, 12.826], [1.009, 1.886, 12.621], [1.927, 9.207, 13.12], [1.833, 5.599, 13.092], [3.232, 1.795, 13.041], [3.736, 11.013, 13.772], [1.325, 11.266, 13.933], [3.625, 7.485, 13.901], [3.681, 3.782, 13.905], [1.275, 3.655, 14.086], [1.295, 7.42, 14.294], [5.654, 1.835, 14.48], [5.891, 5.559, 14.767], [5.876, 9.309, 14.638], [2.543, 1.807, 15.668], [2.61, 5.504, 15.666], [2.569, 9.412, 15.633], [4.542, 11.162, 16.116], [4.532, 3.682, 16.196], [4.48, 7.467, 16.137], [0.421, 11.234, 16.348], [0.428, 3.623, 16.402], [0.359, 7.455, 16.474], [4.977, 1.796, 17.389], [4.896, 5.599, 17.427], [4.918, 9.312, 17.423], [0.832, 1.797, 17.763], [0.783, 5.554, 17.695], [0.79, 9.349, 17.69], [2.766, 11.142, 18.303], [2.706, 3.697, 18.322], [2.691, 7.473, 18.292], [5.974, 11.158, 19.198], [5.932, 3.698, 19.127], [5.947, 7.459, 19.157], [4.066, 1.818, 19.758], [4.02, 5.585, 19.727], [4.045, 9.302, 19.816], [1.729, 1.79, 20.016], [1.656, 5.581, 20.048], [1.672, 9.328, 20.076], [3.659, 11.194, 21.079], [3.646, 3.702, 21.02], [3.54, 7.418, 21.0], [1.286, 11.226, 21.346], [1.283, 3.632, 21.232], [1.22, 7.454, 21.317], [5.794, 1.81, 21.898], [5.77, 5.455, 21.805], [5.831, 9.419, 21.934], [2.691, 1.863, 22.85], [2.433, 5.478, 22.804], [2.573, 9.4, 22.812]]}, "structure_relaxed_in_r2scan": {"lattice_angstrom": [[6.478, 0.0, 0.0], [0.0, 11.219, 0.0], [-1.002, -0.357, 38.867]], "species": ["Si", "Si", "Ni", "Ni", "Si", "Ni", "Ni", "Ni", "Si", "Si", "Si", "Ni", "Zn", "Sc", "Sc", "O", "O", "Sc", "Sc", "Sc", "O", "O", "O", "O", "O", "O", "O", "O", "Sc", "Zn", "Zn", "Zn", "Zn", "Zn", "Zn", "Zn", "O", "O", "O", "O", "O", "O", "O", "O", "Zn", "Zn", "Zn", "Zn", "Zn", "Zn", "Zn", "Zn", "O", "O", "O", "O", "O", "O", "O", "O", "Zn", "Zn", "Zn", "Zn", "Zn", "Zn", "Zn", "Zn", "O", "O", "O", "O", "O", "O", "O", "O", "Zn", "Zn", "Zn", "Zn", "Zn", "Zn", "Zn", "Zn", "O", "O", "O", "O", "O", "O", "O", "O", "Zn", "Zn", "Zn", "Zn", "Zn", "Zn", "Zn", "Zn", "O", "O", "O", "O", "O", "O", "O", "O", "Zn", "Zn", "Zn", "Zn", "Zn", "Zn", "Zn", "Zn", "O", "O", "O", "O", "O", "O", "O", "O", "Zn", "Zn", "Zn", "Zn", "Zn", "Zn", "Zn", "Zn", "Zn", "Zn", "Zn", "O", "O", "O", "Zn", "O", "Zn", "Zn", "O", "Zn", "Zn", "O", "O", "O", "Sc", "O", "O", "O", "Sc", "Sc", "Sc", "O", "O", "Sc", "Sc", "O", "O", "O", "Sc", "Si", "Si", "Ni", "Ni", "Ni", "Si", "Ni", "Si", "Ni", "Ni", "Si", "Si", "Sc", "Sc", "Sc", "Sc", "Sc", "Sc", "Si", "Si", "Si", "Ni", "Ni", "Ni", "Ni", "Ni", "Ni", "Si", "Si", "Si", "Sc", "Sc", "Sc", "Sc", "Sc", "Sc", "Si", "Si", "Si", "Ni", "Ni", "Ni", "Ni", "Ni", "Ni", "Si", "Si", "Si", "Sc", "Sc", "Sc", "Sc", "Sc", "Sc"], "cartesian_positions_angstrom": [[5.482, 7.718, -15.764], [5.517, 0.292, -15.215], [1.504, 3.917, -15.429], [1.34, 7.741, -15.385], [5.577, 4.131, -15.23], [1.587, 0.377, -15.152], [5.635, 9.409, -14.323], [6.293, 2.197, -14.382], [1.202, 5.81, -14.359], [2.004, 2.338, -13.861], [1.661, 9.555, -14.148], [5.334, 6.133, -14.18], [3.608, 7.87, -13.888], [3.637, 0.269, -12.885], [3.538, 4.582, -12.712], [1.659, 5.602, -12.717], [0.532, 9.432, -12.809], [0.386, 0.265, -12.618], [0.214, 7.422, -12.201], [0.193, 4.024, -12.408], [2.047, 0.367, -11.441], [4.876, 3.448, -11.465], [5.252, 0.455, -11.383], [5.317, 8.211, -10.789], [1.087, 3.086, -10.738], [1.631, 8.082, -10.731], [3.304, 5.533, -10.717], [6.501, 5.754, -10.668], [3.48, 7.489, -10.297], [2.457, 1.828, -10.243], [4.647, 10.097, -10.245], [2.276, 9.979, -10.236], [5.843, 2.042, -10.302], [1.632, 4.837, -9.982], [4.951, 4.766, -9.989], [0.18, 7.455, -9.586], [3.107, 1.866, -8.425], [3.333, 7.458, -8.236], [1.635, 10.257, -8.309], [6.32, 1.858, -8.379], [4.94, 10.272, -8.233], [1.625, 4.684, -8.054], [4.866, 4.644, -8.079], [0.069, 7.46, -7.747], [3.276, -0.014, -7.657], [0.052, 11.225, -7.62], [1.478, 2.757, -7.588], [1.761, 8.491, -7.44], [4.872, 8.491, -7.426], [3.254, 5.616, -7.449], [4.723, 2.726, -7.554], [6.474, 5.519, -7.333], [0.02, 0.006, -5.622], [3.25, 11.225, -5.66], [1.584, 2.772, -5.618], [6.472, 5.58, -5.408], [4.814, 2.769, -5.597], [3.239, 5.606, -5.509], [1.672, 8.441, -5.502], [4.862, 8.438, -5.488], [4.868, 10.332, -4.914], [1.637, 10.328, -4.909], [6.446, 1.854, -4.912], [4.838, 4.623, -4.882], [3.196, 1.842, -4.914], [1.635, 4.624, -4.888], [6.508, 7.496, -4.902], [3.265, 7.474, -4.868], [4.858, 10.284, -2.929], [1.619, 10.284, -2.929], [6.478, 1.87, -2.929], [4.858, 4.675, -2.929], [3.239, 1.87, -2.929], [1.619, 4.675, -2.929], [6.478, 7.48, -2.929], [3.239, 7.48, -2.929], [0.0, 0.0, -2.296], [3.239, 11.219, -2.296], [1.619, 2.805, -2.296], [6.478, 5.61, -2.296], [4.858, 2.805, -2.296], [3.239, 5.61, -2.296], [1.619, 8.415, -2.296], [4.858, 8.415, -2.296], [0.0, 0.0, -0.316], [3.239, 11.219, -0.316], [1.619, 2.805, -0.316], [6.478, 5.61, -0.316], [4.858, 2.805, -0.316], [3.239, 5.61, -0.316], [1.619, 8.415, -0.316], [4.858, 8.415, -0.316], [4.858, 10.284, 0.316], [1.619, 10.284, 0.316], [6.478, 1.87, 0.316], [4.858, 4.675, 0.316], [3.239, 1.87, 0.316], [1.619, 4.675, 0.316], [6.478, 7.48, 0.316], [3.239, 7.48, 0.316], [4.858, 10.284, 2.296], [1.619, 10.284, 2.296], [6.478, 1.87, 2.296], [4.858, 4.675, 2.296], [3.239, 1.87, 2.296], [1.619, 4.675, 2.296], [6.478, 7.48, 2.296], [3.239, 7.48, 2.296], [0.0, 0.0, 2.929], [3.239, 11.219, 2.929], [1.619, 2.805, 2.929], [6.478, 5.61, 2.929], [4.858, 2.805, 2.929], [3.239, 5.61, 2.929], [1.619, 8.415, 2.929], [4.858, 8.415, 2.929], [-0.009, 0.031, 4.975], [3.208, 11.202, 4.936], [1.601, 2.812, 4.939], [6.46, 5.62, 4.875], [4.852, 2.754, 4.952], [3.26, 5.588, 4.861], [1.683, 8.4, 4.883], [4.925, 8.413, 4.873], [4.842, 10.262, 5.474], [1.59, 10.244, 5.539], [6.483, 1.902, 5.694], [4.868, 4.63, 5.495], [3.206, 1.858, 5.604], [1.614, 4.717, 5.433], [6.542, 7.511, 5.644], [3.318, 7.497, 5.589], [1.424, 4.52, 7.889], [-0.319, 6.16, 7.679], [3.169, 10.976, 8.073], [4.79, 4.732, 7.524], [3.161, 1.66, 7.564], [4.761, 10.081, 7.516], [3.333, 6.094, 7.589], [-0.004, 1.879, 7.717], [-0.177, 11.069, 8.097], [1.223, 8.141, 7.982], [1.474, 10.101, 7.579], [4.523, 2.956, 8.348], [4.54, 8.239, 8.106], [2.843, 7.504, 9.012], [6.058, 7.567, 9.2], [2.558, 3.693, 9.092], [1.572, 1.879, 9.054], [2.992, 0.419, 9.981], [0.04, 0.284, 10.019], [4.73, 2.932, 10.406], [1.557, 10.786, 11.162], [2.763, 7.304, 10.996], [4.817, 1.006, 10.975], [4.435, 8.697, 11.197], [1.3, 8.731, 11.174], [6.159, 7.456, 11.171], [2.833, 3.825, 11.12], [4.507, 5.735, 11.209], [1.143, 5.792, 11.144], [1.021, 2.822, 10.849], [6.146, 4.147, 11.523], [4.059, 9.191, 12.766], [4.072, 5.634, 12.915], [0.93, 1.875, 12.596], [1.826, 9.18, 13.169], [1.789, 5.578, 13.099], [3.159, 1.782, 13.03], [3.748, 11.048, 13.868], [1.301, 11.268, 13.901], [3.561, 7.426, 14.045], [3.737, 3.738, 13.969], [1.271, 3.611, 14.027], [1.253, 7.39, 14.328], [5.622, 1.806, 14.495], [5.874, 5.499, 14.892], [5.879, 9.333, 14.81], [2.558, 1.8, 15.705], [2.578, 5.418, 15.677], [2.559, 9.433, 15.637], [4.554, 11.167, 16.247], [4.548, 3.645, 16.308], [4.459, 7.435, 16.23], [0.503, 11.26, 16.293], [0.517, 3.575, 16.364], [0.358, 7.426, 16.448], [4.834, 1.778, 17.538], [4.703, 5.594, 17.549], [4.726, 9.268, 17.551], [0.71, 1.784, 17.769], [0.649, 5.537, 17.681], [0.661, 9.324, 17.656], [2.662, 11.108, 18.35], [2.614, 3.702, 18.379], [2.569, 7.444, 18.344], [5.901, 11.112, 19.215], [5.846, 3.7, 19.145], [5.833, 7.436, 19.185], [3.959, 1.795, 19.799], [3.898, 5.558, 19.828], [3.932, 9.298, 19.871], [1.578, 1.771, 19.939], [1.463, 5.577, 19.995], [1.505, 9.282, 20.02], [3.764, 11.191, 21.166], [3.736, 3.64, 21.112], [3.555, 7.424, 21.056], [1.336, 11.211, 21.305], [1.322, 3.603, 21.198], [1.227, 7.438, 21.306], [5.821, 1.762, 21.935], [5.794, 5.408, 21.827], [5.84, 9.445, 21.986], [2.688, 1.847, 22.876], [2.484, 5.453, 22.737], [2.587, 9.392, 22.817]]}}], "notes_on_the_results": {"notes": ["in cell 1 one or more of the contact's atoms have at least four O neighbours, as in their oxide, which the mixed layer's thickness can miss; the barrier is that of this reacted interface", "in cell 1 the two interfaces together hold much more O than the semiconductor's formula gives, as the search could add and remove atoms; a real contact with less O to draw on could have another barrier", "at electron barriers under 0.37 eV the Fermi level is inside r²SCAN's own conduction band, whose electrons may hold the barrier up", "in its cell the two crystals have mixed, so the interface isn't abrupt: the barrier there is that of the mixed layer found, and not of the contact's own crystal and face, and the interface energy includes the heat of that reaction, as far as this thin cell and short search let it go", "the search could add or remove atoms at the chemical potentials given, as if from a reservoir, and the interface energy includes what that gained; had the two crystals been their only source, with pure elements left over, the same cells would give 0.43 J/m², or less if those elements reacted in turn"]}, "run_times": ["structure search with the learned potential PET-MAD, 2 runs (217 to 234 atoms): 1,268 to 1,299 s each on 16 vCPUs (AMD EPYC).", "r²SCAN relaxation in our DFT code (217 atoms): 519 s on 16 vCPUs (Intel Xeon).", "r²SCAN single point in our DFT code (217 atoms): 840 s on 16 vCPUs (AMD EPYC)."]}